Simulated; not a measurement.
{"film": "amorphous InGaZnO₄", "guest": "Sr", "charge": "+2", "method": "Plane-wave PAW DFT in our DFT code, at Γ, in fixed periodic cells with one added atom of the guest. Many starts were proposed by a learned potential, and r²SCAN found every structure here, with a cutoff of 330 eV, coarse grids and a held total spin. Energies are single points at those structures, with a free spin and the program's search for lower electronic states, in r²SCAN, r²SCAN+rVV10 and PBEsol at 570 eV, and in HSE06 and DD-PBE0 at 510 eV. (The cutoffs are smooth, and the program's warnings quote their upper ends, 10% higher.) Another method may prefer another site, spin or path than r²SCAN's. DD-PBE0 is PBE0 with 1/ε∞ of exact exchange, here 0.25. A full shell with a wide gap was tested for a magnetic state only in r²SCAN. There is no spin–orbit coupling, and no thermal or zero-point term. A cell's highest filled and lowest empty Kohn–Sham levels are given where they lie at the guest, shifted for its images, which can put them outside the gap.", "cells": "The film is modelled by 6 periodic cells, with no surface, which were chosen from 8 for a low energy and a wide gap. First the learned potential PET-MAD-S 1.6 quenched them from the melt at a median rate of about 60 K/ps, with springs to keep hot anions from pairing. r²SCAN, in an earlier build of our DFT code, then aged each by keeping whichever of over 100 local disturbances lowered it, and r²SCAN+rVV10 relaxed it to zero stress. This record uses 3 of them.", "check_against_measurements": "This film and charge haven't been checked. In the method's main check, which it missed, singly charged ions' barriers in SiO₂ and As₂Se₃ were about a quarter too low. Six looser comparisons were from 56% too low to 31% too high, and four disputed or doubtful measurements were missed by factors of 2 to 9.", "known_errors": "Cells' barriers scatter by a median 21% of their mean. A missed chain leaves a barrier too high, and a missed site too low. Searched twice as hard from another seed, 11 barriers under 2.8 eV moved by a mean of 7% (37% at worst). Higher ones are usually too high: 11 moved by a mean of 12% (39% at worst), mostly downwards. The RPA, at r²SCAN's structures, differed from 113 full shells' barriers by a mean of 4%, and VASP's r²SCAN from 14 barriers by 1%. In cells four times as large, 9 barriers at charge +1 moved by a mean of 1.4%, and 3 other saddles weren't found again. Real films have rarer and deeper traps, and other defects, than a few small cells do.", "film_alone": {"atoms_in_a_cell": {"Ga": 15, "In": 15, "O": 60, "Zn": 15}, "density_g_per_cm3": 6.12, "r²SCAN_permittivity_at_Γ_as_a_median_of_three_cells": {"static": 12.6, "optical": 3.97}, "gap_at_Γ_eV": {"r²SCAN": 1.51, "r²SCAN+rVV10": 1.47, "PBEsol": 0.96, "HSE06": 2.66, "DD-PBE0": 3.38}}, "definitions": "A cell's barrier is the highest top on the lowest chain of hops found that takes the guest from its lowest site to a site at least 10 Å away, and counts from the lowest site. The search, in r²SCAN, pulled the guest from the low sites in many directions, ran elastic bands between some of them, converged the saddles that mattered, and relaxed to both sides of each. The other methods were run only at the first site and r²SCAN's one or two highest tops, so they can miss their own highest. It's that atom's own barrier, with no field and no other defect. The charge is the whole cell's, and the barrier has no correction for its images. The film's strain energy is that of its atoms as they stand, with the guest taken away, over the untouched film. Its lasting change compares the last site with the first, each emptied and relaxed. Two of the film's atoms count as bonded up to 0.33 Å over their covalent radii's sum, unless both are Si, Ge, B or P and they share two or more N, O or C neighbours. A bond is listed as broken or made only if their distance also changes by over 0.5 Å, and a metal's contacts with metals, Si or Ge aren't listed.", "this_charge's_mean_energy_over_the_stablest_at_mid-gap_eV": {"r²SCAN": 0.0, "HSE06": 0.0}, "mean_barrier_eV": {"r²SCAN": 3.63, "r²SCAN+rVV10": 3.62, "PBEsol": 3.39, "HSE06": 3.7, "DD-PBE0": 3.7}, "methods_spread_percent_of_r²SCAN's": 9, "methods_agree_on_the_cells'_order": true, "rates": {"about": "log₁₀ of the rate a second of such a move, from each method's mean barrier, with an assumed prefactor of 10¹³ a second, no field, and the film and the charge unchanged. An error of 0.2 eV is 1.5 powers of ten at 400 °C.", "100 °C": {"r²SCAN": -36.0, "r²SCAN+rVV10": -35.9, "PBEsol": -32.8, "HSE06": -37.0, "DD-PBE0": -37.0, "r²SCAN's_slowest_and_fastest_cells": [-40.6, -31.4]}, "400 °C": {"r²SCAN": -14.2, "r²SCAN+rVV10": -14.1, "PBEsol": -12.4, "HSE06": -14.7, "DD-PBE0": -14.7, "r²SCAN's_slowest_and_fastest_cells": [-16.7, -11.6]}}, "by_cell": {"cell 1": {"search": "19 paths that a learned potential proposed, 585 pulls and 15 bands met 237 sites and 80 converged saddles, in 22,089 force calls, of which the last 4,821 gained little or nothing. It had gone on from a lower site that was found after it first ended.", "barrier_eV": {"r²SCAN": 3.29, "r²SCAN+rVV10": 3.27, "PBEsol": 3.11, "HSE06": 3.43, "DD-PBE0": 3.43}, "r²SCAN": {"lowest_site": {"film's_bonds_changed": {"broken": {"Ga–O": 1, "In–O": 3, "Zn–O": 1}, "made": {"Ga–O": 1, "In–O": 3, "Zn–O": 1}}, "neighbours_Å": "O 2.40, O 2.47, O 2.50, O 2.62, O 2.73, O 2.84, O 2.97, O 3.04", "guest's_Bader_charge_e": 1.64, "cell's_moment_μB": 0, "film's_strain_energy_eV": 2.38, "atoms_within_3.6_Å_of_the_guest_xyz": "O 1.70 -0.86 1.47; O -1.95 0.04 1.53; O 1.14 1.06 -1.97; O 0.99 -2.04 -1.32; O 1.52 2.23 0.41; O -1.87 2.11 -0.35; O -2.64 -0.75 -1.14; Zn 2.14 1.03 1.81; O -1.34 -2.47 1.18; Ga -2.75 -1.43 0.67; Ga -2.66 1.05 -1.59; In 2.53 -2.33 0.22; Zn -1.13 0.79 3.22; In 2.21 -0.70 -2.63; O 0.78 1.30 3.24"}, "highest_top": {"distance_from_the_lowest_site_Å": 5.6, "film's_bonds_changed_since_then": {"broken": {"Ga–O": 1, "In–O": 7, "Zn–O": 2}, "made": {"Ga–O": 1, "In–O": 5, "Zn–O": 3}}, "neighbours_Å": "O 2.24, O 2.42, O 2.45, O 2.48, O 2.55, O 2.56, Zn 2.77, O 3.05, O 3.08", "guest's_Bader_charge_e": 1.58, "cell's_moment_μB": 0, "film's_strain_energy_eV": 4.91, "atoms_within_3.6_Å_of_the_guest_xyz": "O -0.85 -1.04 1.80; O 0.70 2.18 -0.78; O -0.40 -0.11 -2.42; O 1.75 0.80 1.56; O 1.70 -1.48 -1.20; O -2.53 0.37 -0.17; Zn -2.05 -0.73 -1.72; Zn 0.96 2.49 1.42; O -1.04 2.02 2.04; O -1.92 -2.35 -0.50; In 1.90 1.17 -2.12; Ga -1.32 0.38 2.83; Ga -1.38 -2.73 1.35; In 1.80 -2.92 0.32"}, "hops": [{"top_eV": 3.11, "neighbours_at_the_top_Å": "O 2.32, O 2.35, O 2.37, O 2.38, O 2.59, Zn 2.79", "next_site_eV": 1.44, "neighbours_there_Å": "O 2.37, O 2.40, O 2.41, O 2.47, O 2.48, O 2.64, O 2.85", "guest_moves_Å": 2.4, "film's_largest_move_Å": 4.0, "lesser_sites_passed": 7}, {"top_eV": 2.92, "neighbours_at_the_top_Å": "O 2.27, O 2.32, O 2.34, O 2.45, O 2.48, O 3.09", "next_site_eV": 1.79, "neighbours_there_Å": "O 2.33, O 2.35, O 2.37, O 2.39, O 2.40, O 2.90", "guest_moves_Å": 2.6, "film's_largest_move_Å": 1.6, "lesser_sites_passed": 2}, {"top_eV": 2.95, "neighbours_at_the_top_Å": "O 2.25, O 2.35, O 2.42, O 2.54, O 2.65, O 2.70", "next_site_eV": 1.03, "neighbours_there_Å": "O 2.31, O 2.38, O 2.51, O 2.73, O 2.74, O 3.04, O 3.17", "guest_moves_Å": 3.0, "film's_largest_move_Å": 2.2, "lesser_sites_passed": 2}, {"top_eV": 2.73, "neighbours_at_the_top_Å": "O 2.32, O 2.33, O 2.47, O 2.47, O 2.53, O 2.60", "next_site_eV": 1.7, "neighbours_there_Å": "O 2.34, O 2.42, O 2.46, O 2.50, O 2.53, O 2.63, O 2.67", "guest_moves_Å": 5.0, "film's_largest_move_Å": 2.5, "lesser_sites_passed": 3}, {"top_eV": 3.29, "neighbours_at_the_top_Å": "O 2.24, O 2.42, O 2.45, O 2.48, O 2.55, O 2.56, Zn 2.77, O 3.05, O 3.08", "next_site_eV": 1.87, "neighbours_there_Å": "O 2.24, O 2.37, O 2.40, O 2.43, O 2.51, O 2.58", "guest_moves_Å": 2.8, "film's_largest_move_Å": 3.0, "lesser_sites_passed": 4}, {"top_eV": 2.56, "neighbours_at_the_top_Å": "O 2.31, O 2.35, O 2.49, O 2.55, O 2.58, O 2.73", "next_site_eV": 2.1, "neighbours_there_Å": "O 2.29, O 2.40, O 2.40, O 2.47, O 2.59, O 2.69, O 2.76", "guest_moves_Å": 3.4, "film's_largest_move_Å": 1.0, "lesser_sites_passed": 2}], "film's_bonds_changed_at_the_end": {"broken": {"Ga–O": 5, "In–O": 9, "Zn–O": 3}, "made": {"Ga–O": 3, "In–O": 9, "Zn–O": 2}}, "lasting_change_in_the_film_eV": -0.6}}, "cell 2": {"search": "4 paths that a learned potential proposed, 181 pulls and 6 bands met 107 sites and 28 converged saddles, in 8,923 force calls, of which the last 4,864 gained little or nothing.", "barrier_eV": {"r²SCAN": 3.62, "r²SCAN+rVV10": 3.63, "PBEsol": 3.41, "HSE06": 3.62, "DD-PBE0": 3.63}, "r²SCAN": {"lowest_site": {"film's_bonds_changed": {"broken": {"Ga–O": 1, "In–O": 5, "Zn–O": 4}, "made": {"In–O": 5, "Zn–O": 4}}, "neighbours_Å": "O 2.39, O 2.41, O 2.47, O 2.49, O 2.64, O 2.93, O 3.03", "guest's_Bader_charge_e": 1.64, "cell's_moment_μB": 0, "film's_strain_energy_eV": 3.12, "atoms_within_3.6_Å_of_the_guest_xyz": "O -1.83 1.03 1.15; O 1.24 1.39 -1.52; O 2.31 -0.70 0.55; O -1.00 -2.25 0.36; O -1.44 -0.19 -2.21; O -0.04 -0.90 2.78; O 1.35 -1.64 -2.16; Zn 1.72 -1.44 2.20; O -0.85 3.18 -0.64; Zn -1.32 0.84 2.99; Zn -1.74 -1.93 2.18; In -2.13 -2.32 -1.35; In -0.37 2.47 -2.50"}, "highest_top": {"distance_from_the_lowest_site_Å": 4.7, "film's_bonds_changed_since_then": {"broken": {"Ga–O": 1, "In–O": 7, "Zn–O": 8}, "made": {"Ga–O": 3, "In–O": 7, "Zn–O": 7}}, "neighbours_Å": "O 2.23, O 2.25, O 2.41, O 2.77, O 2.79, O 2.97, Zn 3.08", "guest's_Bader_charge_e": 1.59, "cell's_moment_μB": 0, "film's_strain_energy_eV": 4.75, "atoms_within_3.6_Å_of_the_guest_xyz": "O 0.81 -2.06 0.28; O -0.62 1.75 1.26; O -0.61 0.60 -2.25; O -2.51 -1.03 -0.55; O 2.16 1.38 1.11; Zn -1.51 -1.19 -2.18; O 0.51 -0.64 2.86; Zn 3.05 -0.30 0.19; Ga -0.35 1.02 2.90; Ga 1.32 -2.64 -1.35; In 0.81 3.13 0.53; Zn 1.01 1.79 -2.60; O 2.65 -1.34 -1.50; O 2.63 1.27 -1.69; Ga -2.17 1.57 -2.30; O -0.03 -2.40 -2.62; Ga -0.06 -3.39 1.11"}, "hops": [{"top_eV": 2.06, "neighbours_at_the_top_Å": "O 2.37, O 2.44, O 2.44, O 2.51, O 2.53, O 2.80, O 2.96", "next_site_eV": 0.98, "neighbours_there_Å": "O 2.40, O 2.41, O 2.46, O 2.58, O 2.62, O 2.67, O 2.79, Zn 2.99, O 3.07", "guest_moves_Å": 2.7, "film's_largest_move_Å": 3.3, "lesser_sites_passed": 5}, {"top_eV": 3.62, "neighbours_at_the_top_Å": "O 2.23, O 2.25, O 2.41, O 2.77, O 2.79, O 2.97, Zn 3.08", "next_site_eV": 2.48, "neighbours_there_Å": "O 2.30, O 2.31, O 2.39, O 2.56, O 2.57, O 2.73, O 2.85, Zn 2.89, O 2.95", "guest_moves_Å": 4.4, "film's_largest_move_Å": 1.9}, {"top_eV": 3.02, "neighbours_at_the_top_Å": "O 2.29, O 2.31, O 2.39, O 2.48, O 2.56, O 2.60, Zn 2.75, O 3.02", "next_site_eV": 1.35, "neighbours_there_Å": "O 2.36, O 2.36, O 2.37, O 2.44, O 2.47, O 2.86", "guest_moves_Å": 1.3, "film's_largest_move_Å": 3.4, "lesser_sites_passed": 1}, {"top_eV": 2.73, "neighbours_at_the_top_Å": "O 2.37, O 2.38, O 2.53, O 2.56, O 2.62, O 2.70", "next_site_eV": 2.14, "neighbours_there_Å": "O 2.37, O 2.38, O 2.54, O 2.57, O 2.58, O 2.68", "guest_moves_Å": 0.6, "film's_largest_move_Å": 3.0, "lesser_sites_passed": 3}, {"top_eV": 2.38, "neighbours_at_the_top_Å": "O 2.29, O 2.40, O 2.55, O 2.56, O 2.79, O 3.19", "next_site_eV": 0.83, "neighbours_there_Å": "O 2.26, O 2.40, O 2.42, O 2.48, O 2.63, O 2.69, O 2.99", "guest_moves_Å": 2.4, "film's_largest_move_Å": 3.4, "lesser_sites_passed": 2}, {"top_eV": 2.14, "neighbours_at_the_top_Å": "O 2.35, O 2.37, O 2.41, O 2.63, O 2.75, O 3.11", "next_site_eV": 2.12, "neighbours_there_Å": "O 2.35, O 2.38, O 2.44, O 2.46, O 2.75, O 3.13, O 3.20", "guest_moves_Å": 1.7, "film's_largest_move_Å": 2.3}], "film's_bonds_changed_at_the_end": {"broken": {"In–O": 4, "Zn–O": 12}, "made": {"In–O": 4, "Zn–O": 11}}, "lasting_change_in_the_film_eV": -0.6}}, "cell 3": {"search": "24 paths that a learned potential proposed, 613 pulls and 21 bands met 294 sites and 91 converged saddles, in 28,654 force calls, of which the last 5,378 gained little or nothing. It had gone on from a lower site that was found after it first ended.", "barrier_eV": {"r²SCAN": 3.97, "r²SCAN+rVV10": 3.96, "PBEsol": 3.65, "HSE06": 4.04, "DD-PBE0": 4.04}, "r²SCAN": {"lowest_site": {"film's_bonds_changed": {"broken": {"Ga–O": 3, "In–O": 2, "Zn–O": 6}, "made": {"Ga–O": 6, "In–O": 1, "Zn–O": 5}}, "neighbours_Å": "O 2.49, O 2.49, O 2.57, O 2.58, O 2.69, O 2.77, O 2.82", "guest's_Bader_charge_e": 1.66, "cell's_moment_μB": 0, "film's_strain_energy_eV": 2.21, "atoms_within_3.6_Å_of_the_guest_xyz": "O 0.59 -2.39 -0.34; O 1.52 0.24 -1.96; O -1.96 -1.63 -0.31; O 1.58 1.90 0.73; O -0.60 -1.59 2.09; O -1.68 1.14 -1.88; O -1.65 0.55 2.21; Ga -2.39 -1.10 1.47; Zn 1.72 2.19 -1.20; Ga 0.28 -3.08 1.46; Ga -0.94 -3.16 -1.20"}, "highest_top": {"distance_from_the_lowest_site_Å": 5.4, "film's_bonds_changed_since_then": {"broken": {"Ga–O": 2, "In–O": 1, "Zn–O": 2}, "made": {"Ga–O": 1, "In–O": 2, "Zn–O": 2}}, "neighbours_Å": "O 2.31, O 2.39, O 2.42, O 2.44, O 2.54, Zn 2.88, O 3.15, O 3.18", "guest's_Bader_charge_e": 1.58, "cell's_moment_μB": 0, "film's_strain_energy_eV": 4.85, "atoms_within_3.6_Å_of_the_guest_xyz": "O -1.27 1.84 0.57; O 2.35 -0.15 0.38; O 0.80 0.90 -2.09; O -2.07 -1.28 0.06; O 0.31 -2.39 -0.82; Zn 1.76 -1.50 -1.72; Ga -2.15 0.96 1.83; O 1.23 2.87 0.40; Ga -1.56 -2.42 -1.29; O 1.13 -1.88 2.31; Zn -1.75 2.52 -1.26; In 2.21 1.66 1.91; O -1.86 -0.60 2.76; Ga 1.37 2.71 -1.50; O 0.42 1.36 3.12; Zn 0.45 -3.27 1.00; Ga -2.22 -2.12 1.73; Ga 2.79 -1.29 1.77"}, "hops": [{"top_eV": 3.93, "neighbours_at_the_top_Å": "O 2.28, O 2.31, O 2.34, O 2.62, O 2.72", "next_site_eV": 3.24, "neighbours_there_Å": "O 2.25, O 2.39, O 2.42, O 2.44, O 3.00, O 3.13", "guest_moves_Å": 4.0, "film's_largest_move_Å": 2.2, "lesser_sites_passed": 1}, {"top_eV": 3.97, "neighbours_at_the_top_Å": "O 2.31, O 2.39, O 2.42, O 2.44, O 2.54, Zn 2.88, O 3.15, O 3.18", "next_site_eV": 2.57, "neighbours_there_Å": "O 2.37, O 2.38, O 2.45, O 2.59, O 2.62, O 2.68, O 2.78, O 3.17", "guest_moves_Å": 2.3, "film's_largest_move_Å": 2.0, "lesser_sites_passed": 3}, {"top_eV": 3.57, "top_is": "the highest point of a pull or a band, as no saddle converged", "neighbours_at_the_top_Å": "O 2.27, O 2.33, O 2.42, O 2.51, In 2.96, O 3.08, O 3.20", "next_site_eV": 2.04, "neighbours_there_Å": "O 2.23, O 2.37, O 2.47, O 2.54, O 2.56, O 2.58", "guest_moves_Å": 3.6, "film's_largest_move_Å": 1.2, "lesser_sites_passed": 1}, {"top_eV": 3.33, "neighbours_at_the_top_Å": "O 2.26, O 2.34, O 2.38, O 2.47, O 2.66", "next_site_eV": 1.58, "neighbours_there_Å": "O 2.34, O 2.35, O 2.49, O 2.53, O 2.57, O 2.62, O 3.02", "guest_moves_Å": 2.4, "film's_largest_move_Å": 1.9, "lesser_sites_passed": 3}, {"top_eV": 3.67, "neighbours_at_the_top_Å": "O 2.28, O 2.32, O 2.42, O 2.65, O 2.70, Zn 2.73, O 2.98, O 3.04", "next_site_eV": 1.73, "neighbours_there_Å": "O 2.31, O 2.32, O 2.48, O 2.50, O 2.64, O 3.08", "guest_moves_Å": 2.2, "film's_largest_move_Å": 2.6}, {"top_eV": 3.29, "neighbours_at_the_top_Å": "O 2.30, O 2.34, O 2.47, O 2.53, In 2.92, O 3.06", "next_site_eV": 0.8, "neighbours_there_Å": "O 2.38, O 2.50, O 2.54, O 2.61, O 2.63, O 2.69, O 2.80, O 3.13", "guest_moves_Å": 4.2, "film's_largest_move_Å": 1.0, "lesser_sites_passed": 1}], "film's_bonds_changed_at_the_end": {"broken": {"Ga–O": 4, "In–O": 4, "Zn–O": 4}, "made": {"Ga–O": 3, "In–O": 4, "Zn–O": 6}}, "lasting_change_in_the_film_eV": -0.5}}}, "run_times": ["further relaxations at one charge, in r²SCAN at the searches' cutoff, in our DFT code, 3 runs (106 atoms): 1,061 to 1,402 s each on 8 vCPUs (AMD EPYC, Intel Xeon).", "a stretch of the search for hops, in r²SCAN at the searches' cutoff, in our DFT code, 4 runs (106 atoms): 867 to 7,405 s each on 8 vCPUs (AMD EPYC).", "searches for saddles and their ends with a learned potential, and not DFT, 10 runs (106 atoms): 545 to 808 s each on one shared H100.", "saddles from proposed paths, in r²SCAN at the searches' cutoff, in our DFT code, 3 runs (106 atoms): 1,665 to 4,657 s each on 8 vCPUs (AMD EPYC).", "a stretch of the search for hops, in r²SCAN at the searches' cutoff, in our DFT code, 7 runs (106 atoms): 2,808 to 8,252 s each on 16 vCPUs (AMD EPYC 9755, Intel Xeon, Intel Xeon 6975P-C).", "relaxations of the film with the guest taken out, in r²SCAN at the searches' cutoff, in our DFT code, 5 runs (105 atoms): 177 to 1,163 s each on 4 vCPUs (AMD EPYC 9755, Intel Xeon).", "single points in r²SCAN, with the search for lower states, in our DFT code, 14 runs (105 to 106 atoms): 111 to 473 s each on 8 vCPUs (AMD EPYC, AMD EPYC 9755).", "a stretch of the search for hops, in r²SCAN at the searches' cutoff, in our DFT code, 4 runs (106 atoms): 365 to 1,425 s each on one H100.", "saddles from proposed paths, in r²SCAN at the searches' cutoff, in our DFT code, 2 runs (106 atoms): 159 to 215 s each on one H100.", "single points in r²SCAN, then r²SCAN+rVV10, then PBEsol, with the search for lower states, in our DFT code, 8 runs (106 atoms): 104 to 419 s each on 8 vCPUs (AMD EPYC, AMD EPYC 9755, Intel Xeon).", "single points in HSE06, then DD-PBE0, with the search for lower states, in our DFT code, 7 runs (106 atoms): 15 to 39 s each on one H100.", "single points in HSE06, then DD-PBE0, with the search for lower states, in our DFT code (106 atoms): 557 s on 16 vCPUs (AMD EPYC).", "bands that could complete a lower chain, in r²SCAN at the searches' cutoff, in our DFT code, 2 runs (106 atoms): 40 to 54 s each on one H100."]}